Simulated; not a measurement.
{"formula": "Tl", "space_group": "Fm-3m", "property": "plasma frequency and Fermi velocity", "method": {"name": "r²SCAN", "program": "The DFT code and BoltzTraP2 26.3.1", "known_error": "In our tests on 28 metals, its plasma frequencies missed the measured ones by 13% in the median and were mostly too high, most of all in the magnets Fe and FeSn, at 1.7 and 2.6 times the measured."}, "notes": ["BoltzTraP2 interpolated the bands from 220 irreducible k-points. The sums over the Fermi surface are at 300 K, without spin–orbit coupling. The plasma frequency is Drude's, unscreened. All electrons are taken to have one mean free path λ, which isn't calculated. Correlations that make electrons heavier are left out.", "The remaining notes are on the crystal's structure and ground state.", "A real form can lie above another if it is made at high pressure or temperature. DFT can also misrank two forms, as r²SCAN puts rutile above anatase, and hcp Co above bcc."], "values": {"plasma_frequency_eV": 8.9, "rms_fermi_velocity_1e5_m_per_s": 12.4, "resistivity_times_mean_free_path_1e-16_ohm_m2": 8.13}, "structure": {"cell": {"a": 4.921}, "sites": [["Tl", "4a", 0, 0, 0]], "relaxed_in": "r²SCAN", "starting_structure": "a calculated one from the Materials Project"}, "ground_state": {"method": "r²SCAN", "program": "dft", "energy_above_hull_meV_per_atom": 18, "magnetic_order": "none"}, "notes_on_the_results": {"notes": ["On their own k-mesh, these sums have 0.59 states per eV and atom at the Fermi level.", "The remaining notes are on the crystal's structure and ground state.", "Another structure of this formula, a measured one (COD 9008519) in space group P6_3/mmc, lies 18 meV per atom below the crystal."]}, "run_times": {"this_property": ["r²SCAN single point with band energies, 3 runs (1 atom, 11×11×11 k-mesh): from 4 s (bands at 84 k-points) to 6 s (bands at 320 k-points) on 4 vCPUs (AMD EPYC), summing to 14 s.", "BoltzTraP2, band interpolation and Boltzmann transport, 2 runs (1 atom, 2 bands): 6 s (84 irreducible k-points) and 7 s (220 irreducible k-points) on 4 vCPUs (AMD EPYC).", "Together these used 1.8 vCPU-minutes."]}}